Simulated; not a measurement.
{"title": "H* + H* → H₂(g), at two bonded surface atoms (In–H and N–H) on InN(11-20)", "sort": "recombinative desorption", "process": "epitaxy on InN from the vapour, or its doping, pretreatment or contamination", "equation": "H* + H* → H₂(g)", "surface": "InN(11-20): the unreconstructed a-plane. It is clean but for the reacting site. The site is two bonded surface atoms (In and N), which each bear H. In the equation, * marks a group on the surface.", "series": [{"series": "recombinative desorption, as the crystal changes (reaction: H* + H* → H₂(g); face: (11-20); cover of the other sites: none; site: two bonded surface atoms)", "what_changes": "the crystal", "here": "InN, at two bonded surface atoms (In–H and N–H)"}, {"series": "recombinative desorption, as the face changes (reaction: H* + H* → H₂(g); crystal: InN; cover of the other sites: none; at two bonded surface atoms (In–H and N–H))", "what_changes": "the face", "here": "(11-20)"}, {"series": "recombinative desorption, as the reaction changes (crystal: InN; face: (11-20); cover of the other sites: none; site: two bonded surface atoms)", "what_changes": "the reaction", "here": "H* + H* → H₂(g), at two bonded surface atoms (In–H and N–H)"}], "method": {"slab": "The slab has 5 atomic layers, and was built at the bulk's r²SCAN+rVV10 lattice constants. Its lowest layer is held, as is the underside's ending of H. The top's reconstruction and cover were chosen, and weren't tested against others. For this record DFT relaxed all but the 32 held atoms of the slab's 98 (In₄₀N₄₀H₁₈), in a periodic cell of 12.25 by 11.41 Å at 90° (1.40 nm²) that is 22.5 Å high.", "dft": "Plane-wave PAW DFT in our DFT code, with a cutoff of 510 eV (around which the plane waves fade out), a 2×2 mesh of k-points shifted from Γ by 0.5 and 0.5 of a step, Gaussian smearing of 0.02 eV and a dipole correction. Each gas is one molecule in a box, at the same cutoff. Structures were converged on r²SCAN+rVV10's own forces, to 0.03 eV/Å unless a doubt says otherwise, by our optimiser, in which a learned potential only chooses the next point. Each energy is then a single point with a search for lower electronic states, magnetic ones included. The values in HSE06-D3(BJ), rev-vdW-DF2, RPBE and ωB97M-V are such single points on r²SCAN+rVV10's structures, and not those methods' own minima or saddles. RPBE has no dispersion term, so can put a state that dispersion binds, as it does a large adsorbed molecule, far too high.", "search": "Paths were searched with the potential PET-MAD (PET-MAD-S 1.6, learned from r²SCAN without spin), with D3(BJ) added. From 1 choice of reacting atoms it relaxed 95 poses with the bonds half made, tried to climb from 1 of them to saddles, and drove the bonds from 10 other starts, and found 11 paths, repeats included. One of the lowest paths was then tried in DFT. Each saddle has a negative curvature in DFT, and was followed down on both sides. A lower path, or another reaction altogether, may exist.", "zero_point_terms": "They are harmonic, from the vibrations of 8 atoms at and around the reacting bonds, with all the others held. Each is for r²SCAN+rVV10's own states, and needn't suit a method whose value is between others.", "warnings": "The optimiser's points go through the program's interface for dynamics, which can warn of a trajectory's energy whenever the search jumps to an unrelated structure. A real change of electronic state at a given structure shows against its single point, and is then listed as a doubt."}, "known_errors": ["This sort of step missed our check against measurements. Against 6 measured barriers to the desorption of H₂ from Si, Ge and diamond, and of HCl and HBr from Ge, with zero-point terms added and the lowest of our mechanisms for each, r²SCAN+rVV10 was off by 0.33 eV on average (15% of their mean size), and too high in 4. On the same structures the error was 0.34 eV (15%) in HSE06-D3(BJ), 0.43 eV (19%) in rev-vdW-DF2, 0.49 eV (21%) in RPBE. Of 8 differences over 0.3 eV between those cases, r²SCAN+rVV10 had the right sign in 8, and was off by 0.63 eV (39%) on average. Most of the references rest on desorption peaks with an assumed prefactor, and are uncertain by about 15%. The largest misses, on diamond, are each for one mechanism. ", "In 94 random steps of this kind, a second search with two to four times the tries found a path more than 0.1 eV lower, or one with no barrier, in 6, where barriers averaged 1.0 eV. Six slower ones hadn't ended, and neither search can find a mechanism that wasn't among its routes.", "On our structures, mostly of non-metals, VASP's single points repeated 133 of r²SCAN+rVV10's barriers to 0.008 eV on average (1% of their mean size), and 159 reaction energies to 0.012 eV (1%). A finer k-mesh moved such values by under 0.01 eV on average (under 1%), and by 0.17 eV at most.", "Energies are electronic ones, extrapolated to no smearing, with no zero-point, thermal or entropy terms and no spin–orbit coupling. They hold for this slab and coverage, and the slab's size wasn't varied for this case."], "reacting_bonds": {"site_and_mechanism": "the two groups join and leave", "bonds_to_form": ["H97–H98"], "bonds_to_break": ["In10–H97", "N7–H98"]}, "outcome": "One saddle was found on the path.", "values": [{"quantity": "barrier", "definition": "The energy of the saddle less that of the surface before the step.", "eV": {"r²SCAN+rVV10": 2.1, "HSE06-D3(BJ)": 2.18, "rev-vdW-DF2": 2.0, "RPBE": 2.0, "ωB97M-V": 2.37}, "agreement": "The slab's 4 methods with dispersion span 0.37 eV, or 18% of r²SCAN+rVV10's value.", "zero_point_term_to_add_eV": {"r²SCAN+rVV10": -0.13}}, {"quantity": "reverse barrier", "definition": "The energy of the saddle less that of the path's end.", "eV": {"r²SCAN+rVV10": 0.81, "HSE06-D3(BJ)": 0.81, "rev-vdW-DF2": 0.85, "RPBE": 0.89, "ωB97M-V": 0.96}, "agreement": "The slab's 4 methods with dispersion span 0.15 eV, or 19% of r²SCAN+rVV10's value.", "zero_point_term_to_add_eV": {"r²SCAN+rVV10": -0.03}}, {"quantity": "reaction energy", "definition": "The energy of the products apart less that of the surface before the step. It's negative where the step releases energy. The surface after is the lowest of 2 relaxed forms.", "eV": {"r²SCAN+rVV10": 1.41, "HSE06-D3(BJ)": 1.52, "rev-vdW-DF2": 1.22, "RPBE": 1.04, "ωB97M-V": 1.58}, "agreement": "The slab's 4 methods with dispersion agree on the sign, and span 0.36 eV, or 26% of r²SCAN+rVV10's value. RPBE, without dispersion, has the same sign as r²SCAN+rVV10.", "zero_point_term_to_add_eV": {"r²SCAN+rVV10": -0.19}}, {"quantity": "reaction energy before anything leaves", "definition": "The energy of the path's end less that of the surface before the step.", "eV": {"r²SCAN+rVV10": 1.28, "HSE06-D3(BJ)": 1.37, "rev-vdW-DF2": 1.15, "RPBE": 1.11, "ωB97M-V": 1.42}, "agreement": "The slab's 4 methods with dispersion agree on the sign, and span 0.27 eV, or 21% of r²SCAN+rVV10's value. RPBE, without dispersion, has the same sign as r²SCAN+rVV10.", "zero_point_term_to_add_eV": {"r²SCAN+rVV10": -0.11}}, {"quantity": "desorption energy of what leaves", "definition": "The energy of the products apart less that of the path's end. It includes the surface's relaxation afterwards, and no barrier to it was searched for.", "eV": {"r²SCAN+rVV10": 0.13, "HSE06-D3(BJ)": 0.15, "rev-vdW-DF2": 0.08, "RPBE": -0.07, "ωB97M-V": 0.16}, "agreement": "The slab's 4 methods with dispersion agree on the sign, and span 0.08 eV, or 62% of r²SCAN+rVV10's value. RPBE, without dispersion, has the opposite sign to r²SCAN+rVV10.", "zero_point_term_to_add_eV": {"r²SCAN+rVV10": -0.08}}], "rate_constants": {"about": "log₁₀ of rates in s⁻¹ over one saddle at one site, by harmonic transition-state theory. Each takes its method's energies, and r²SCAN+rVV10's quantum vibrations of the atoms that the zero-point terms cover, with those under 50 cm⁻¹ raised to that. The spread is that of the methods with dispersion. It isn't the whole error, since tunnelling, other paths, anharmonic motion and the other atoms' entropy are left out. None is given where a barrier is too low for the theory, or from a molecule that the method binds by under 3kT. They haven't been checked against measurements, and aren't rates of growth or etching.", "tables": [{"of": "From the surface before the step over the saddle.", "rates": [{"celsius": 400, "log10_per_second": {"r²SCAN+rVV10": -1.8, "HSE06-D3(BJ)": -2.4, "rev-vdW-DF2": -1.1, "RPBE": -1.1, "ωB97M-V": -3.9}, "spread_in_decades": 2.8}, {"celsius": 550, "log10_per_second": {"r²SCAN+rVV10": 0.9, "HSE06-D3(BJ)": 0.4, "rev-vdW-DF2": 1.5, "RPBE": 1.5, "ωB97M-V": -0.8}, "spread_in_decades": 2.3}, {"celsius": 700, "log10_per_second": {"r²SCAN+rVV10": 2.8, "HSE06-D3(BJ)": 2.4, "rev-vdW-DF2": 3.3, "RPBE": 3.3, "ωB97M-V": 1.4}, "spread_in_decades": 1.9}]}]}, "states": {"about": "All of these are r²SCAN+rVV10's, unless a key names another method. An atom's number is its place in the cell, and a bonded neighbour is any atom within about 1.3 times the sum of the covalent radii, which at a saddle can be a mere contact. Energies count from the surface before the step, with any arriving gas far away. An imaginary wavenumber is from DFT's curvature along a direction that the optimiser's model gave, so its size is a lower limit. Stiff vibrations are the harmonic ones above 1300 cm⁻¹, of the atoms around the reacting bonds alone. A slab's gap and edges are those of the whole thin slab at its k-points, surface states and underside included, so they aren't the material's own. Those points omit Γ, so they can overstate even the slab's gap, and serve only to compare states. Where a molecule has no bound empty level, its LUMO is a state of its box. The dipole is the whole cell's, and is positive where its positive end is on top.", "in_order": [{"state": "the surface before the step", "is": "a minimum", "energy_eV": 0.0, "lengths_Å": {"H97–H98": 3.37, "In10–H97": 1.72, "N7–H98": 1.02}, "stiff_vibrations_per_cm": [1785, 3436], "bonded_neighbours_Å": {"N7": "H98 1.02, In5 2.12, In25 2.17, In10 2.27", "In10": "H97 1.72, N12 2.10, N24 2.21, N7 2.27", "H97": "In10 1.72", "H98": "N7 1.02"}, "bader_charges_e": {"N7": -1.4, "In10": 1.42, "H97": -0.34, "H98": 0.34}, "gap_eV": {"r²SCAN+rVV10": 1.29, "HSE06-D3(BJ)": 1.94}, "band_edges_from_the_vacuum_eV": {"r²SCAN+rVV10": {"highest_filled": -5.31, "lowest_empty": -4.03}, "HSE06-D3(BJ)": {"highest_filled": -5.68, "lowest_empty": -3.74}}, "dipole_e_Å": 0.41}, {"state": "the path's start", "is": "a minimum", "energy_eV": 0.0, "lengths_Å": {"H97–H98": 3.38, "In10–H97": 1.72, "N7–H98": 1.02}}, {"state": "the saddle", "is": "a saddle", "energy_eV": 2.1, "lengths_Å": {"H97–H98": 0.96, "In10–H97": 2.13, "N7–H98": 1.43}, "angles_deg": {"In10–H97–H98": 74, "N7–H98–H97": 152}, "imaginary_wavenumber_per_cm": 1355, "stiff_vibrations_per_cm": [1439, 1771], "bonded_neighbours_Å": {"N7": "In5 2.07, In25 2.14, In10 2.18", "In10": "N12 2.07, N24 2.13, N7 2.18, H98 2.09, H97 2.13", "H97": "H98 0.96, In10 2.13", "H98": "H97 0.96, In10 2.09"}, "bader_charges_e": {"N7": -1.45, "In10": 1.5, "H97": -0.35, "H98": 0.28}, "gap_eV": {"r²SCAN+rVV10": 1.47, "HSE06-D3(BJ)": 2.11}, "dipole_e_Å": 0.32}, {"state": "the path's end", "is": "a minimum", "energy_eV": 1.28, "lengths_Å": {"H97–H98": 0.75, "In10–H97": 2.67, "N7–H98": 3.46}, "stiff_vibrations_per_cm": [4229], "bonded_neighbours_Å": {"N7": "In5 2.06, In10 2.08, In25 2.13", "In10": "N12 2.06, N7 2.08, N24 2.14", "H97": "H98 0.75", "H98": "H97 0.75"}, "bader_charges_e": {"N7": -1.44, "In10": 1.46, "H97": -0.03, "H98": 0.02}, "gap_eV": {"r²SCAN+rVV10": 1.51, "HSE06-D3(BJ)": 2.14}, "dipole_e_Å": 0.45}, {"state": "the surface after the step", "is": "a minimum", "bonded_neighbours_Å": {"N7": "In5 2.06, In10 2.08, In25 2.14", "In10": "N12 2.06, N7 2.08, N24 2.14"}, "bader_charges_e": {"N7": -1.44, "In10": 1.43}, "gap_eV": {"r²SCAN+rVV10": 1.49, "HSE06-D3(BJ)": 2.12}, "band_edges_from_the_vacuum_eV": {"r²SCAN+rVV10": {"highest_filled": -5.56, "lowest_empty": -4.07}, "HSE06-D3(BJ)": {"highest_filled": -5.89, "lowest_empty": -3.77}}, "dipole_e_Å": 0.4}, {"state": "the leaving gas", "is": "a molecule of H₂", "lengths_Å": {"H97–H98": 0.74}, "stiff_vibrations_per_cm": [4432], "bonded_neighbours_Å": {"H97": "H98 0.74", "H98": "H97 0.74"}, "bader_charges_e": {"H97": 0.0, "H98": 0.0}, "homo_lumo_gap_eV": {"r²SCAN+rVV10": 10.91, "HSE06-D3(BJ)": 11.49}}]}, "structures": {"about": "Positions in Å of the reacting groups and the atoms that hold them, with the vacuum along +z. The slab is periodic in its plane, so two bonded atoms may be printed a cell apart. The minima and saddles are r²SCAN+rVV10's.", "the path's start": "In5 5.31 2.94 14.32; N7 5.15 5.05 14.48; In10 7.28 5.79 14.73; N12 7.16 7.87 14.50; N24 8.12 5.07 12.82; In25 4.08 5.78 12.73; H97 7.89 5.08 16.18; H98 4.63 5.31 15.32", "the saddle": "In5 5.30 2.99 14.31; N7 5.10 5.05 14.52; In10 7.12 5.87 14.44; N12 7.20 7.93 14.53; N24 8.17 5.04 12.78; In25 4.05 5.75 12.80; H97 6.42 5.41 16.40; H98 5.66 5.27 15.81", "the path's end": "In5 5.28 3.03 14.33; N7 5.07 5.06 14.54; In10 6.97 5.87 14.34; N12 7.20 7.92 14.55; N24 8.16 5.05 12.76; In25 4.07 5.75 12.79; H97 8.37 4.82 16.36; H98 8.05 4.20 16.08"}, "run_times": ["relaxations with the learned potential PET-MAD and D3(BJ) (98 atoms): 25 s on 8 vCPUs (Intel Xeon).", "search for the step's paths with the learned potential PET-MAD and D3(BJ) (98 atoms): 348 s on 16 vCPUs (AMD EPYC).", "r²SCAN+rVV10 relaxation in our DFT code, with the learned potential PET-MAD choosing the steps, 3 runs (96 to 98 atoms): 55 to 120 s each on 16 vCPUs (AMD EPYC, Intel Xeon 6975P-C).", "r²SCAN+rVV10 single point in our DFT code, with a search for lower electronic states, 7 runs (96 to 98 atoms): 101 to 271 s each on 16 vCPUs (AMD EPYC, Intel Xeon).", "r²SCAN+rVV10 search for saddles and their ends in our DFT code, with the learned potential PET-MAD choosing the steps (98 atoms): 1,164 s on 16 vCPUs (Intel Xeon).", "r²SCAN+rVV10 relaxation of a molecule in our DFT code, with the learned potential PET-MAD choosing the steps (2 atoms): 19 s on 8 vCPUs (Intel Xeon).", "r²SCAN+rVV10 single point of a molecule in our DFT code, with a search for lower electronic states (2 atoms): 30 s on 8 vCPUs (Intel Xeon).", "rev-vdW-DF2 single point of a molecule in our DFT code, with a search for lower electronic states (2 atoms): 12 s on 8 vCPUs (AMD EPYC).", "RPBE single point of a molecule in our DFT code, with a search for lower electronic states (2 atoms): 10 s on 8 vCPUs (AMD EPYC).", "HSE06-D3(BJ) single point of a molecule in our DFT code, with a search for lower electronic states (2 atoms): 11 s on 8 vCPUs (AMD EPYC).", "ωB97M-V single point of a molecule in our DFT code, with a search for lower electronic states (2 atoms): 30 s on 8 vCPUs (AMD EPYC).", "rev-vdW-DF2 single point in our DFT code, with a search for lower electronic states (98 atoms): 70 s on 16 vCPUs (AMD EPYC).", "RPBE single point in our DFT code, with a search for lower electronic states (98 atoms): 58 s on 16 vCPUs (AMD EPYC).", "HSE06-D3(BJ) single point in our DFT code, with a search for lower electronic states (98 atoms): 719 s on 16 vCPUs (Intel Xeon).", "ωB97M-V single point in our DFT code, with a search for lower electronic states (98 atoms): 2,559 s on 16 vCPUs (AMD EPYC).", "rev-vdW-DF2 single points on 3 structures in our DFT code, with a search for lower electronic states (98 atoms): 164 s on 16 vCPUs (AMD EPYC).", "RPBE single points on 3 structures in our DFT code, with a search for lower electronic states (98 atoms): 214 s on 16 vCPUs (AMD EPYC).", "HSE06-D3(BJ) single points on 3 structures in our DFT code, with a search for lower electronic states (98 atoms): 3,120 s on 16 vCPUs (Intel Xeon).", "ωB97M-V single points on 3 structures in our DFT code, with a search for lower electronic states (98 atoms): 9,742 s on 16 vCPUs (Intel Xeon).", "r²SCAN+rVV10 force constants by finite differences in our DFT code, 4 runs (96 to 98 atoms): 471 to 1,040 s each on 16 vCPUs (AMD EPYC, Intel Xeon).", "r²SCAN+rVV10 force constants by finite differences in our DFT code (2 atoms): 27 s on 8 vCPUs (AMD EPYC)."]}